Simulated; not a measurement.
{"formula": "SrTiO3", "space_group": "Pm-3m", "property": "the optical frequencies, with the atoms that move in each", "method": {"name": "lattice dynamics at Γ, starting from the crystal as relaxed in optB86b-vdW", "program": "VASP 6.6.1", "run_in": "optB86b-vdW", "as_run": ["VASP calculated the vibrations at Γ from displacements in optB86b-vdW, for the relaxed crystal."], "in_general": "The harmonic frequencies at the zone centre of the primitive cell are calculated in the ground state's own method and magnetic order, for a metal or an insulator. They leave out the longitudinal shift, anharmonicity and the rest of the zone, so they can't show that a crystal is stable. Against 15 or more crystals' measurements, r²SCAN's and HSE06's highest frequency was typically 2 or 3% off, more if soft. Our DFT code gives the force constants, or VASP the forces on displaced atoms, from which our own scripts take them. The scripts impose the crystal's symmetry and the acoustic sum rule, and find the modes."}, "notes": ["VASP calculated the vibrations at Γ from displacements in optB86b-vdW, for the relaxed crystal."], "caution": "Some of these results are doubtful; see the notes after them.", "values": {"lowest_optical_vibration_at_Γ_in_cm⁻¹": -81, "highest_vibration_at_Γ_without_the_longitudinal_shift_in_cm⁻¹": 531}, "structure": {"cell": {"a": 3.91}, "sites": [["Sr", "1a", 0, 0, 0], ["Ti", "1b", 0.5, 0.5, 0.5], ["O", "3c", 0, 0.5, 0.5]], "relaxed_in": "optB86b-vdW", "starting_structure": "a measured one from the Crystallography Open Database"}, "notes_on_the_results": {"notes": ["Optical vibrations at Γ in cm⁻¹, each with the element that has the largest share of its kinetic energy: 81i (×3, 67% O), 158 (×3, 48% Sr), 238 (×3, 100% O), 531 (×3, 100% O). In a polar crystal these are the transverse frequencies.", "An imaginary frequency means that in optB86b-vdW the crystal would distort along that vibration. Moving the atoms along the vibration at 81i cm⁻¹ would lower the space group to P4mm, R3m or Amm2, or further, depending on how its components are combined.", "With an imaginary vibration, no element's frequency in step with its copies is given, nor the root mean square of all."], "on_the_method": {"caveats": ["An imaginary frequency means that in optB86b-vdW the crystal would distort along that vibration."]}}, "run_times": {"this_calculation": ["VASP, optB86b-vdW forces in one displaced cell for Γ phonons, 4 runs (5 atoms, 256 k-points): 43 to 52 s each on 16 vCPUs (AMD EPYC), summing to 3.2 min."]}}